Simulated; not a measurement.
{"formula": "BaFe2P2", "space_group": "I4/mmm", "property": "phonon-limited electrical resistivity", "method": {"name": "An attempt at harmonic phonons and their coupling to each spin's electrons by linear response in PBEsol, without spin–orbit coupling", "program": "dft", "known_error": "It leaves out magnons and disorder of the spins, and in our tests it gave 0.24 to 0.79 times the measured resistivities of seven magnets that are ordered at 300 K, and Fe's current a polarisation of 21%, against 77% measured in a film (arXiv:2412.20531)."}, "notes": ["It's in PBEsol since we don't run r²SCAN's linear response on magnets.", "The remaining notes are on the crystal's structure and ground state.", "In square sheets of Fe in tetrahedra, r²SCAN gives moments that are too large, and often a gap. Real crystals with such sheets are mostly metals, with smaller moments or, as in FeSe and LiFeAs, no magnetic order.", "r²SCAN can give a metal moments that are too large, or that the real one lacks, and can choose the wrong order."], "caution": "The crystal's structure or ground state is in some doubt; see the notes after the results.", "values": {"resistivity_300K_microohm_cm": null}, "structure": {"cell": {"a": 3.899, "c": 12.69}, "sites": [["Ba", "2a", 0, 0, 0], ["Fe", "4d", 0, 0.5, 0.25], ["P", "4e", 0, 0, 0.3472]], "relaxed_in": "r²SCAN", "starting_structure": "a measured one from the Crystallography Open Database"}, "ground_state": {"method": "r²SCAN", "program": "dft", "energy_above_hull_meV_per_atom": 0, "magnetic_order": "antiferromagnetic"}, "notes_on_the_results": {"notes": ["No value is given. PBEsol loses its moments, so the response would be of another state than the ground state's. Either state may be the real one.", "The remaining notes are on the crystal's structure and ground state.", "Its volume ends 5% larger than in the measured structure from which it began, which is beyond the usual error.", "In its magnetic order, a distortion strains the crystal by up to 1.8%, which is averaged out in the structure that is given."]}, "run_times": {"this_property": ["PBEsol single point, 3 runs (10 atoms): from 11 s (48 k-points, spin-polarised) to 37 s (504 k-points, spin-polarised) on 4 vCPUs (Intel Xeon), summing to 65 s.", "PBEsol relaxation (10 atoms, 200 k-points, spin-polarised, 7 steps): 13 s on 16 vCPUs (AMD EPYC).", "Together these used 7.8 vCPU-minutes."]}}